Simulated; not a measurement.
{"formula": "HoFeO3", "space_group": "Pnma", "property": "relaxed structure and ground state", "method": {"name": "PBEsol", "program": "our DFT code", "in_general": "The crystal is relaxed with density functional theory in our DFT code, a plane-wave PAW code, using PBEsol, a GGA functional, with spin. DFT starts from a learned potential's guess (PET-MAD or PET-OMat) where that lies near the starting structure, and from the starting structure too where the guess goes far. A few collinear magnetic orders are tried wherever a moment survives, and the relaxation keeps the starting symmetry unless such an order lowers it. All this is at 0 K, for perfectly ordered crystals, without zero-point energy, spin–orbit coupling, a Hubbard U or long-range dispersion forces.", "caveats": ["Holding 4f in the core can leave false steps in formation energy against La and Lu, which keep it in the valence. We haven't measured them in PBEsol. A frozen 4f shell overstates the lanthanides' contraction. In our r²SCAN tests against measured cells, insulators' volumes were typically 2% too large with Pr or Nd and 1 to 2% too small with Dy to Tm, against 0.5% too large with Y, La or Lu.", "Our PAW files hold the 4f electrons of Ho in the core, as those of a trivalent ion, so its 4f moments and levels are left out unless a method treats that shell by name."]}, "notes": ["Ho is calculated as trivalent, with its 4f electrons held in the core, so their moment and levels are left out. Its PAW file is pslibrary's, regenerated by Quantum ESPRESSO 7.5's atomic code with an added f projector that was set by agreement with VASP.", "Holding 4f in the core can leave false steps in formation energy against La and Lu, which keep it in the valence. We haven't measured them in PBEsol. A frozen 4f shell overstates the lanthanides' contraction. In our r²SCAN tests against measured cells, insulators' volumes were typically 2% too large with Pr or Nd and 1 to 2% too small with Dy to Tm, against 0.5% too large with Y, La or Lu."], "structure": {"cell": {"a": 5.592, "b": 7.483, "c": 5.178}, "sites": [["Ho", "4c", 0.0761, 0.25, 0.4776], ["Fe", "4a", 0, 0, 0], ["O", "4c", 0.4596, 0.25, 0.6154], ["O", "8d", 0.1926, 0.5583, 0.6903]], "relaxed_in": "PBEsol", "starting_structure": "a measured one from the Crystallography Open Database", "before_relaxation": {"space_group": "Pnma", "cell": {"a": 5.591, "b": 7.602, "c": 5.278}, "sites": [["Ho", "4c", 0.068, 0.25, 0.4822], ["Fe", "4a", 0, 0, 0], ["O", "4c", 0.4605, 0.25, 0.6091], ["O", "8d", 0.1948, 0.556, 0.6924]]}}, "values": {"volume_Å3_per_atom": 10.83, "density_g_per_cm3": 8.24, "formation_energy_eV_per_atom": -2.511, "band_gap_eV": 0.33, "least_direct_gap_eV": 0.33, "magnetic_order_without_4f_moments": "antiferromagnetic", "net_spin_moment_without_4f_moments_μB_per_formula_unit": 0.0, "largest_atomic_spin_moment_without_4f_moments_μB": 3.42}, "measured": ["Measured at an unlisted temperature: a = 5.591 Å, b = 7.602 Å and c = 5.278 Å (Marezio et al., Acta Crystallographica B 26, 2008, 1970; COD 2107086). The relaxed volume is 3.4% smaller. In the measured cell, the relaxed fractional coordinates put every atom within 0.06 Å of its measured place."], "notes_on_the_results": {"notes": ["Relaxed HoFeO₃: space group Pnma, 20 atoms in the primitive cell, 10.83 Å³ per atom, 8.24 g/cm³", "Neighbours: Ho has 8 O at 2.21 to 2.64 Å [1 more O at 3.14 Å]. Fe has 6 O (4 at 1.98 and 2 at 2.03 Å) [FeO₆ octahedron]. O1 has 2 Fe at 1.98 Å (142° apart) and 2 Ho at 2.21 and 2.26 Å. O2 has 2 Fe at 1.98 and 2.03 Å (144° apart) and 3 Ho (1 at 2.25, 1 at 2.44 and 1 at 2.64 Å). The shortest Ho–Fe distance is 3.02 Å, Ho–Ho 3.66 Å and Fe–Fe 3.74 Å.", "Formation energy: −2.511 eV per atom, from hcp Ho (space group P6_3/mmc), hcp Fe (space group P6_3/mmc, antiferromagnetic in PBEsol, unlike the real metal; PBEsol puts this form 37 meV per atom lower than bcc Fe) and O₂ molecules.", "Magnetism: antiferromagnetic, with no net moment. Spins are opposed in all of the Fe–Fe pairs at 3.74 Å and in all at 3.81 Å. The spins form alternating (110) layers, 2.2 Å apart. The pairs that O bridges at over 140° are Fe–O–Fe at 3.74 Å (142°) and 3.81 Å (144°), all opposed. The moments within atomic spheres, whose radii are about 0.4 of each atom's shortest bond and so grow with it, are Fe ±3.42 μB. Ho's 4f moment is left out, since its 4f electrons are held in the core.", "This is the lowest state found from 29 collinear starts. On one structure close to the final one, rougher runs with fewer k-points give the states these energies in meV per Fe, by the share of Fe–Fe pairs that are opposed: this order (all at 3.74 Å and all at 3.81 Å), −160; none at 3.74 Å and all at 3.81 Å, −78; all at 3.74 Å and half at 3.81 Å, −72; all at 3.74 Å and none at 3.81 Å, −28; parallel (2.7 μB on Fe), 0. With each relaxed and with the full k-points, this state lies 56 meV per Fe below parallel spins. The list leaves out further states, from −25 up. In the list, the states at −78, −72, −28 and 0 are metals.", "Band gap (PBEsol): 0.33 eV, direct, at the zone-boundary point k = (0, 0.5, 0.5). Here k is in the reciprocal axes of the conventional cell."]}, "run_times": {"this_calculation": ["The learned potential PET-OMat, first guess at the structure, which DFT may not use (20 atoms): 7 s on 4 vCPUs (AMD EPYC).", "Our DFT code, PBEsol single point, 21 runs (20 atoms): from 10 s (96 k-points, light settings) to 4.6 min (96 k-points, spin-polarised, light settings) on 4 vCPUs, summing to 13 min.", "Our DFT code, PBEsol single point, 19 runs (spin-polarised): from 9 s (40 atoms, 48 k-points, light settings) to 2.0 min (40 atoms, 50 k-points, light settings) on 16 vCPUs, summing to 11 min.", "Our DFT code, PBEsol relaxation, 9 runs (spin-polarised): from 46 s (20 atoms, 90 k-points, 7 steps) to 6.2 min (40 atoms, 96 k-points, 6 steps) on 16 vCPUs, summing to 24 min.", "Our DFT code, PBEsol single point with band energies, 2 runs (20 atoms, 200 k-points, spin-polarised): 22 s (bands at 40 k-points) and 36 s (bands at 181 k-points) on 16 vCPUs (AMD EPYC).", "Together these used 10 vCPU-hours."]}}